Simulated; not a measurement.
{"formula": "YAu", "space_group": "Cmcm", "property": "orbital make-up of the electronic states", "method": {"name": "r²SCAN, with Löwdin's projections of the states", "program": "our DFT code", "known_error": "In our tests on 61 crystals, our DFT code and VASP agreed within 0.05 eV on a centre and 1 point on a share nine times in ten, but another choice of orbitals often changes a share by 10 to 60% of itself, and typically moves a centre by 0.1 eV, or by 0.3 for an early metal's d and 0.7 for a metal's p."}, "notes": ["Our DFT code projects the states on free atoms' orbitals, made orthogonal by Löwdin's method, and our own script averages over energy, so counts and shares are approximate.", "A shell's centre is the mean energy of the middle 80% of its filled states, over all its element's atoms, and its marks are the means around their 10% and 90% points. Its count includes its share of the bonds, so a formally empty shell has one too.", "Energies are from the Fermi level, and states are counted down to −12 eV, or −17 for Y 4d. A shell may have gaps between its marks, so its centre is a mean and needn't be a level. Weight in a distant band can pull a mark far out, and the centre too.", "Densities of states are of both spins, and are converged to about 5%, except beside narrow peaks and in dips. Those at the Fermi level are averaged over about 0.1 eV, so beside a steep edge they take in its tail.", "The rest of the states lies in shells that aren't named, such as most elements' outer s, or in no orbital, as between the atoms. Most metals' empty p shells aren't projected on, so their neighbours' counts and shares take in part of that weight.", "The d shell of Y is wide enough to take in part of the neighbours' states, so its weight in the filled states and at the Fermi level can be too high.", "These states are calculated without spin–orbit coupling, which would split Au 5d."], "values": {"filled_shells": {"Y 4d": {"electrons_per_atom": 2.1, "centre_eV": -2.38, "lower_mark_eV": -5.9, "upper_mark_eV": -0.2}, "Au 5d": {"electrons_per_atom": 9.5, "centre_eV": -5.18, "lower_mark_eV": -6.0, "upper_mark_eV": -4.3}}, "states_at_the_fermi_level_per_eV_per_atom": 0.71, "mean_states_per_eV_per_atom_in_ranges_from_the_fermi_level": {"−1.5 to 0 eV": 0.56, "−0.3 to 0 eV": 0.66, "0 to 0.3 eV": 0.71, "0 to 1.5 eV": 0.82}, "shares_at_the_fermi_level_percent": {"Y 4d": 68, "Au 5d": 3, "the rest": 29}, "states_at_the_fermi_level_per_eV_per_atom_of_its_element": {"Y 4d": 0.98, "Au 5d": 0.042}}, "structure": {"cell": {"a": 3.743, "b": 10.964, "c": 4.638}, "sites": [["Y", "4c", 0, 0.1383, 0.25], ["Au", "4c", 0, 0.4125, 0.25]], "relaxed_in": "r²SCAN", "starting_structure": "a calculated one from the Materials Project"}, "ground_state": {"method": "r²SCAN", "program": "our DFT code", "energy_above_hull_meV_per_atom": 0, "magnetic_order": "none"}, "notes_on_the_results": {"notes": ["Within 1.5 eV of the Fermi level the density of states, per eV and atom and averaged over about 0.1 eV, is highest (1.09) at +1.45 eV. Within 1.5 eV of the Fermi level it is lowest (0.28) at the lower end of that range."]}, "run_times": {"this_property": ["Our DFT code, r²SCAN single point with density of states (4 atoms, 800 k-points, 5,054-point k-mesh for the density of states): 21 s on 16 vCPUs (AMD EPYC)."]}}